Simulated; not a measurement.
{"fragment": "MoO(OH)", "formula": "MoHO2", "face": "tetragonal MoSi₂(112)", "about": "Part of a network of reactions for the thermal atomic layer deposition of MoSi2 on itself. The slab was cut from the crystal at rev-vdW-DF2's lattice (a = 3.215, c = 7.867 Å), and is 8.3 Å thick, with its lowest 57% of atoms held and Si outermost. In rev-vdW-DF2 it had the lowest surface energy of 19 endings of 9 low-index faces that aren't polar, each in its smallest cell, at chemical potentials midway between those of the film's equilibria with its two neighbouring solids. In rev-vdW-DF2's tests of this slab with Cl, CO and an adatom, a finer k-mesh than the energies' moved an energy of adsorption by up to 0.02 eV (1.8%), a wider cell (where the site was the same) by 0.03 eV (2.3%), and more held layers by 0.09 eV (7.4%), where the percentages are of those energies' mean size. Its outer atoms shift off their symmetric places, in patterns that lie within 0.02 eV a cell of one another. The film is taken to be this form of the crystal, though it may grow in another, or be amorphous.", "method": "Plane-wave PAW DFT. rev-vdW-DF2 made the structures and vibrations, from starts that learned potentials proposed, and r²SCAN+rVV10, optB88-vdW and RPBE are single points on those structures. optB88-vdW is close kin to rev-vdW-DF2, so their agreement shows little, and RPBE has no dispersion, so it binds large fragments too weakly. A star marks what is adsorbed. Each fragment is alone in its cell on a clean face, where a film that grows is crowded and rough. Energies are electronic, with no zero-point energy unless they say so. The slab is Mo24Si60, with its lowest 48 atoms held, in a cell of 1.24 nm² by 25 Å, with a dipole correction. Its k-mesh is 2×2 shifted for structures and 3×3 for energies, which are extrapolated from a Gaussian smearing of 0.2 eV. Each energy had a search for lower electronic states. rev-vdW-DF2's also tested for a magnet, and the other methods have spin only where it found one. Free molecules and solids were relaxed in rev-vdW-DF2 too, in cells and meshes of their own, and each method has one cutoff for them and the slab. Atoms count as bonded within 1.22 times the sum of their covalent radii plus 0.1 Å, and hollows of different stacking aren't told apart. Wavenumbers are with the slab held still, so by the reduced mass the stretch of a bond to one of its atoms is too low, by up to about half where that atom is much the lighter.", "search": "The learned potential PET-MAD relaxed 112 starts, which were made by docking it at random sites. It then tried 64 changes to the lowest. Another learned potential relaxed 144 more starts. DFT relaxed 4 of the proposed structures.", "known_errors": ["Against 9 binding energies of H, O and small molecules on Ru, Rh and Ir, derived from measurements, the mean absolute error was 0.33 eV (29% of the mean size) in rev-vdW-DF2, 0.49 (43%) in r²SCAN+rVV10, 0.33 (29%) in optB88-vdW and 0.29 (25%) in RPBE. In rev-vdW-DF2, all of them were too strong. RPBE's error is mostly that of NH₃ and two alkanes, which it binds too weakly or not at all. In rev-vdW-DF2, 7 differences between them of over 0.2 eV (0.61 on average) were 25% off, and 100% had the right sign. So rev-vdW-DF2 missed our pass mark (0.2 eV and 25%, with differences under 50% off and 85% right in sign). Trends between faces are barely tested. No measured case had a halogen, a precursor or a large ligand, or was on Mo or a compound.", "In all 26 whole reactions that were checked against tabulated enthalpies (of metal halides, carbonyls and RuO₄), all four methods put the way from the gaseous precursor to the film too far uphill, by a mean 1.6 to 1.9 eV a molecule (47% to 57% of the mean size). Their spread doesn't show this error, and how it's shared among the steps is unknown.", "A random 75 early fragments were searched again, about three times as hard and from another seed. In rev-vdW-DF2 that found a state over 0.1 eV lower (3% of a mean formation energy) in 6 of them, by at most 0.8 eV. The larger ones among them had had about 50 to 65 starts on PET-MAD, where later ones have 112."], "first_starts_that_became_something_else_on_PET-MAD": {"MoO* + OH*": 18, "Mo(OH)* + O*": 3}, "formation_energy_eV": {"reaction": "Mo(solid) + 2 H2O(g) → MoO(OH)* + 1.5 H2(g)", "rev-vdW-DF2": -1.67, "r²SCAN+rVV10": -1.88, "optB88-vdW": -1.83, "RPBE": -1.27, "range": "0.61 eV, 37% of their mean size (0.21 eV without RPBE)", "signs": "agree"}, "in_rev-vdW-DF2": {"bonded": "Mo to 2 Mo and 5 Si; O to 1 Si", "bonds_to_the_slab_Å": {"Mo1–Si(s)": [2.52, 2.57, 2.6, 2.67, 2.86], "Mo1–Mo(s)": [3.22, 3.33], "O4–Si(s)": [1.66]}, "own_bonds_Å": {"Mo1–O2": 1.9, "O2–H3": 0.97, "Mo1–O4": 1.98}, "bader_charge_e": -0.75, "bader_charges_e": {"Mo1": 1.08, "O2": -1.06, "H3": 0.57, "O4": -1.34}, "work_function_eV": {"clean": 4.58, "with_it": 4.7}, "d_band_centre_of_the_bonded_atoms_when_clean_eV": -0.28, "largest_move_of_a_slab_atom_Å": 0.16, "poses_and_their_eV_above_it_on_the_structures_mesh": [["Mo to 2 Mo and 5 Si; O to 1 Si", 0.0], ["Mo to 2 Mo and 5 Si; O to 1 Si (×2)", 0.15]], "structure_Å": "Mo1 0.00 0.00 0.87; O2 -0.13 1.09 2.42; H3 -0.55 1.95 2.59; O4 0.65 -1.76 1.49; Si(s) -0.05 0.04 -1.73; Mo(s) -0.83 2.50 -1.17; Mo(s) 2.38 -0.72 -1.17; Si(s) -1.66 -1.61 -0.46; Si(s) 1.53 1.58 -0.34; Si(s) -2.28 0.81 0.03; Si(s) 1.05 -2.54 0.07"}, "doubts": ["Some of these results are doubtful; see the notes after them."], "notes_on_the_results": {"doubts": ["In DFT 1 of its 4 starts didn't stay whole, and the lowest of those became MoO* + OH*, so this minimum may be a high and short-lived one, whose energy is no guide to how strongly the face binds it."]}, "run_times": ["a search for a fragment's poses with the learned potential PET-MAD (88 atoms): 667 s on 16 vCPUs (AMD EPYC).", "relaxations with a learned potential, and not DFT (88 atoms): 31 s on one shared H100.", "rev-vdW-DF2 relaxation of a slab, 5 runs (84 to 88 atoms): 23 to 341 s each on 16 vCPUs (AMD EPYC).", "rev-vdW-DF2 single point on a slab, with a search for lower electronic states, 3 runs (84 to 88 atoms): 16 to 315 s each on 16 vCPUs (AMD EPYC).", "r²SCAN+rVV10 single point on a slab, with a search for lower electronic states, 2 runs (84 to 88 atoms): 92 to 112 s each on 16 vCPUs (AMD EPYC).", "optB88-vdW single point on a slab, with a search for lower electronic states, 2 runs (84 to 88 atoms): 29 to 47 s each on 16 vCPUs (AMD EPYC).", "RPBE single point on a slab, with a search for lower electronic states, 2 runs (84 to 88 atoms): 41 s each on 16 vCPUs (AMD EPYC).", "rev-vdW-DF2 force constants of an adsorbate by finite differences in the DFT code (88 atoms): 307 s on 16 vCPUs (AMD EPYC)."]}